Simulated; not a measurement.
{"material": "amorphous SiO₂/largely crystalline HfO₂ with an oxide layer of 75% Ac and 25% Mg", "family": "dipole layers between amorphous silica and largely crystalline hafnia", "design": {"dopant": "Mg", "codopant": "Ac", "share": 75}, "added_cations_1e14_per_cm2": {"Ac": 5.44, "Mg": 1.81}, "method": "Learned potentials made this structure. NEP89 quenched the two films, and PET-MAD relaxed them, and then, with every mass set to 25 u, melted the middle of the stack at 5000 K, held it at 3200 K for 4.5 ps, cooled it to 1400 K in 9 ps and then to 100 K, and relaxed it. r²SCAN at 500 eV (PAW, Γ point, dipole correction) then relaxed it for up to 12 steps, towards 0.12 eV/Å. Atoms tagged 0 stayed where the potentials put them, and those tagged 2 moved as one body. The undoped stacks' and crystalline oxides' values were calculated beforehand in the DFT code, with the same PAW files. A threshold shift is the vacuum step of a blank, which is the same stack with a layer of HfO₂, less this stack's.", "check_against_measurements": "This method missed its check: for six elements, differences between mean shifts were 0.32 V off, where 0.25 was allowed and predicting no change gives 0.44. That supports a large change's direction, and not its size. The other quantities are unchecked. No measured shift was compared for Ac.", "limits": "There is no silicon channel, gate metal or fixed charge, and the layer was put at the interface by hand. The potentials have no explicit long-range electrostatics. PET-MAD's energies favour large dipoles more than r²SCAN's do, so it probably exaggerates differences between layers. The slab's free faces can set its gap. The melt's height is fixed by an assumed volume for each oxide, which the added thickness mostly repeats.", "note": "This is one small glass. Its step scatters from glass to glass by 0.6 to 1.2 V, depending on the layer, so only the mean of many is a prediction. A state's shares are as the DFT code divides it among the atoms, and another division would give other shares.", "zero_of_the_shifts": "The blank only adds HfO₂ to HfO₂, which should shift nothing, yet its vacuum step lies 0.26 ± 0.05 V from that of the stack with no layer, for an unknown cause. So the zero of these shifts is unsure by about that much, and those from the blank were mostly more negative than the measured ones.", "threshold_shift_of_all_cells_V": {"mean": -0.437, "standard_error": 0.076, "cells": 127, "mean_from_the_stack_with_no_layer": -0.168}, "r2SCAN": {"vacuum_step_hafnia_less_silica_eV": -0.346, "slab_gap_eV": 4.232, "highest_filled_state_shares": {"Si": 0.0, "O": 0.95, "Hf": 0.04, "Ac": 0.0, "Mg": 0.0}, "lowest_empty_state_shares": {"Si": 0.12, "O": 0.68, "Hf": 0.05, "Ac": 0.12, "Mg": 0.03}, "threshold_shift_V": -1.046, "largest_force_left_eV_per_angstrom": 0.077, "dopants": {"Ac": {"effective_coordination_number": 5.81, "oxygen_bond_angstrom": 2.556, "share_of_its_oxygens_on_Si": 0.43, "share_of_its_oxygens_on_Hf": 0.57}, "Mg": {"effective_coordination_number": 3.88, "oxygen_bond_angstrom": 1.962, "share_of_its_oxygens_on_Si": 0.88, "share_of_its_oxygens_on_Hf": 0.12}}, "Si_O_Si_bridges": 43, "oxygens_on_one_Si": 10, "O_O_bonds": 0}, "structure_from_the_learned_potentials": {"cell_angstrom": [10.5, 10.5, 29.0], "elements": "Si O O O O O O O O O Si Si O Si O O O O O Si O O Si Si Si O O Si O O O O O Si Si Si Si O O O Si O Si O O Si O Si O O O O O O O Si Si O O Si O Si Si O O Si O O O O O Si Hf Hf O Hf Hf O O O Hf O Hf O O O O O O O O O O O Hf Hf O O O O O O O O O O O Hf O O O Hf O Hf Hf O Hf O O Hf O Hf Hf O O Hf O O Hf O O Hf Hf O Hf O O O Hf O Hf O O Hf Ac O O Ac O O O O Ac Ac O Mg O O Ac O Mg O Ac", "tags": "0100100000001111101000011001101000111101010101101010101100100110000111101112121222122222222111221122211212211212121112121222111221112121111212211111111111111111111", "positions_angstrom": [[1.001, 0.464, 6.039], [0.346, 9.237, 9.967], [0.733, 9.462, 5.413], [10.414, 1.648, 5.698], [4.582, 9.814, 10.081], [9.079, 9.995, 8.377], [3.467, 5.588, 7.252], [7.79, 6.24, 5.051], [2.524, 7.428, 5.426], [0.857, 7.606, 7.364], [3.625, 1.691, 6.503], [9.263, 5.832, 5.634], [8.242, 5.589, 15.672], [4.486, 9.13, 11.588], [1.99, 2.029, 17.071], [9.278, 4.59, 11.507], [8.032, 6.744, 11.161], [1.061, 4.887, 7.601], [1.225, 0.08, 11.972], [0.24, 6.236, 7.994], [2.949, 3.075, 6.99], [9.174, 3.035, 7.731], [0.988, 7.881, 5.762], [8.916, 5.644, 10.296], [3.604, 3.035, 10.545], [4.939, 6.402, 5.103], [7.831, 2.153, 5.673], [0.858, 1.53, 11.225], [10.265, 6.232, 9.582], [4.55, 7.909, 7.184], [4.635, 1.921, 9.89], [6.599, 3.22, 7.731], [0.977, 0.293, 7.645], [2.572, 4.368, 7.864], [2.324, 1.54, 15.606], [0.035, 10.425, 8.892], [2.19, 7.509, 12.76], [7.55, 9.085, 10.225], [10.41, 6.859, 5.042], [5.845, 8.221, 11.93], [3.802, 6.824, 6.218], [8.13, 2.588, 10.142], [9.294, 2.764, 6.107], [7.939, 4.92, 9.255], [5.089, 1.95, 5.835], [6.802, 7.75, 10.721], [2.963, 4.037, 9.404], [7.906, 3.385, 8.708], [2.247, 2.305, 11.182], [3.947, 0.714, 7.736], [4.351, 10.198, 12.78], [9.305, 6.053, 7.258], [0.176, 1.267, 9.799], [6.349, 5.993, 7.213], [1.988, 6.012, 13.259], [8.742, 2.992, 11.628], [7.565, 9.588, 8.707], [6.233, 4.165, 5.276], [0.696, 7.823, 12.079], [6.339, 5.727, 5.607], [6.504, 0.295, 8.481], [4.929, 0.558, 9.036], [0.174, 9.285, 11.583], [2.498, 0.951, 5.592], [7.126, 8.416, 7.688], [6.422, 2.822, 6.144], [9.533, 4.225, 5.382], [9.359, 9.592, 12.417], [5.864, 7.141, 9.54], [7.742, 2.711, 12.822], [10.167, 2.245, 12.073], [5.906, 7.376, 7.918], [1.797, 8.701, 19.844], [8.956, 10.155, 19.118], [0.376, 7.062, 19.984], [8.782, 7.178, 23.53], [4.682, 7.148, 18.109], [1.778, 8.432, 21.945], [3.409, 4.532, 20.234], [1.781, 0.457, 22.14], [3.53, 9.844, 22.429], [5.28, 8.432, 21.947], [6.353, 5.231, 16.19], [0.034, 6.028, 23.953], [3.53, 3.221, 23.9], [8.781, 5.705, 22.144], [0.031, 8.468, 23.902], [5.279, 3.181, 21.944], [7.026, 3.22, 23.9], [7.03, 8.47, 23.905], [3.532, 0.781, 23.954], [5.252, 8.618, 19.115], [5.622, 0.289, 17.554], [6.815, 0.85, 15.092], [3.531, 4.593, 22.429], [0.031, 9.842, 22.432], [9.711, 1.576, 19.588], [6.442, 7.276, 16.861], [0.031, 3.219, 23.898], [7.03, 0.78, 23.958], [1.781, 3.182, 21.944], [6.841, 2.461, 19.025], [9.963, 8.965, 17.663], [3.531, 6.03, 23.956], [8.968, 5.886, 18.216], [8.78, 8.432, 21.947], [5.282, 0.456, 22.14], [8.931, 6.617, 20.064], [5.248, 5.11, 18.121], [5.28, 5.707, 22.14], [4.308, 1.978, 19.453], [7.03, 9.843, 22.434], [1.962, 9.918, 18.306], [1.782, 7.177, 23.527], [5.287, 3.711, 19.695], [5.461, 5.202, 14.518], [8.621, 7.625, 17.003], [8.78, 0.456, 22.144], [7.21, 4.703, 20.297], [5.281, 1.928, 23.527], [2.242, 8.566, 13.979], [8.78, 1.928, 23.529], [5.28, 7.178, 23.53], [7.029, 6.031, 23.954], [3.386, 9.978, 20.374], [5.279, 0.046, 19.546], [8.526, 0.478, 17.291], [0.031, 0.78, 23.954], [1.782, 1.929, 23.527], [10.315, 4.544, 20.271], [8.149, 8.13, 19.119], [1.65, 5.428, 19.614], [7.029, 4.593, 22.429], [0.122, 9.766, 20.308], [0.032, 4.593, 22.428], [7.154, 10.359, 20.209], [1.217, 4.736, 17.87], [0.098, 4.414, 14.812], [8.714, 3.252, 19.553], [1.783, 5.707, 22.137], [10.059, 4.758, 16.711], [3.527, 8.471, 23.899], [8.78, 3.182, 21.945], [6.974, 1.665, 17.077], [9.535, 6.466, 13.819], [3.468, 0.349, 15.396], [8.439, 8.562, 15.142], [1.845, 1.598, 19.366], [3.827, 7.915, 16.535], [8.924, 3.296, 17.525], [6.213, 3.25, 16.153], [2.816, 2.699, 14.537], [9.078, 0.355, 14.48], [5.422, 2.927, 13.745], [10.407, 6.834, 16.101], [1.862, 4.286, 14.042], [3.284, 8.006, 11.653], [1.053, 0.665, 14.92], [1.543, 8.721, 16.339], [4.333, 3.707, 11.772], [2.557, 10.456, 13.565], [2.764, 7.057, 19.02], [5.423, 9.373, 15.397]]}, "structure_after_r2SCAN": {"cell_angstrom": [10.5, 10.5, 29.0], "elements": "Si O O O O O O O O O Si Si O Si O O O O O Si O O Si Si Si O O Si O O O O O Si Si Si Si O O O Si O Si O O Si O Si O O O O O O O Si Si O O Si O Si Si O O Si O O O O O Si Hf Hf O Hf Hf O O O Hf O Hf O O O O O O O O O O O Hf Hf O O O O O O O O O O O Hf O O O Hf O Hf Hf O Hf O O Hf O Hf Hf O O Hf O O Hf O O Hf Hf O Hf O O O Hf O Hf O O Hf Ac O O Ac O O O O Ac Ac O Mg O O Ac O Mg O Ac", "tags": "0100100000001111101000011001101000111101010101101010101100100110000111101112121222122222222111221122211212211212121112121222111221112121111212211111111111111111111", "positions_angstrom": [[1.001, 0.464, 6.039], [0.357, 9.235, 9.958], [0.733, 9.462, 5.413], [10.414, 1.648, 5.698], [4.638, 9.854, 10.038], [9.079, 9.995, 8.377], [3.467, 5.588, 7.252], [7.79, 6.24, 5.051], [2.524, 7.428, 5.426], [0.857, 7.606, 7.364], [3.625, 1.691, 6.503], [9.263, 5.832, 5.634], [8.262, 6.027, 15.671], [4.538, 9.219, 11.553], [1.973, 2.462, 16.81], [9.307, 4.59, 11.442], [8.012, 6.738, 11.12], [1.061, 4.887, 7.601], [1.28, 0.099, 11.896], [0.24, 6.236, 7.994], [2.949, 3.075, 6.99], [9.174, 3.035, 7.731], [0.988, 7.881, 5.762], [8.915, 5.643, 10.27], [3.653, 3.079, 10.5], [4.939, 6.402, 5.103], [7.831, 2.153, 5.673], [0.919, 1.55, 11.175], [10.258, 6.257, 9.568], [4.55, 7.909, 7.184], [4.668, 1.978, 9.808], [6.599, 3.22, 7.731], [0.977, 0.293, 7.645], [2.572, 4.368, 7.864], [2.331, 1.834, 15.402], [0.036, 10.423, 8.898], [2.343, 7.584, 12.713], [7.564, 9.075, 10.216], [10.41, 6.859, 5.042], [5.871, 8.271, 11.92], [3.802, 6.824, 6.218], [8.144, 2.582, 10.126], [9.294, 2.764, 6.107], [7.941, 4.928, 9.218], [5.089, 1.95, 5.835], [6.784, 7.752, 10.708], [2.958, 4.068, 9.385], [7.906, 3.385, 8.708], [2.315, 2.308, 11.127], [3.947, 0.714, 7.736], [4.44, 10.325, 12.702], [9.305, 6.053, 7.258], [0.204, 1.285, 9.761], [6.349, 5.993, 7.213], [2.444, 6.087, 13.145], [8.793, 3.014, 11.596], [7.565, 9.588, 8.707], [6.233, 4.165, 5.276], [0.813, 7.799, 12.045], [6.339, 5.727, 5.607], [6.504, 0.295, 8.481], [4.949, 0.592, 9.02], [0.272, 9.267, 11.589], [2.498, 0.951, 5.592], [7.126, 8.416, 7.688], [6.422, 2.822, 6.144], [9.533, 4.225, 5.382], [9.474, 9.497, 12.484], [5.848, 7.142, 9.53], [7.825, 2.72, 12.808], [10.222, 2.261, 12.015], [5.906, 7.376, 7.918], [1.822, 9.237, 19.717], [9.009, 10.683, 18.948], [0.401, 7.608, 19.897], [8.824, 7.774, 23.394], [4.695, 7.56, 18.033], [1.82, 9.029, 21.81], [3.457, 5.112, 20.116], [1.823, 1.054, 22.005], [3.573, 10.441, 22.294], [5.323, 9.029, 21.812], [6.372, 5.678, 16.101], [0.076, 6.625, 23.818], [3.573, 3.818, 23.765], [8.823, 6.302, 22.008], [0.073, 9.064, 23.767], [5.321, 3.778, 21.809], [7.069, 3.817, 23.764], [7.072, 9.067, 23.77], [3.574, 1.378, 23.818], [5.238, 9.027, 19.07], [5.597, 0.683, 17.473], [6.753, 1.291, 15.027], [3.573, 5.189, 22.294], [0.073, 10.439, 22.296], [9.736, 2.11, 19.435], [6.469, 7.691, 16.85], [0.074, 3.816, 23.763], [7.072, 1.377, 23.823], [1.823, 3.779, 21.809], [6.903, 3.014, 18.887], [9.933, 9.509, 17.428], [3.574, 6.627, 23.821], [9.073, 6.411, 18.116], [8.822, 9.029, 21.812], [5.325, 1.053, 22.004], [8.958, 7.136, 19.942], [5.234, 5.54, 18.005], [5.322, 6.303, 22.005], [4.376, 2.471, 19.325], [7.072, 10.44, 22.298], [1.973, 10.404, 18.16], [1.824, 7.774, 23.392], [5.324, 4.194, 19.577], [5.69, 5.676, 14.343], [8.61, 8.082, 16.914], [8.822, 1.053, 22.009], [7.267, 5.288, 20.165], [5.324, 2.524, 23.392], [2.347, 8.715, 13.871], [8.823, 2.525, 23.394], [5.322, 7.774, 23.394], [7.071, 6.628, 23.818], [3.397, 10.527, 20.248], [5.295, 0.455, 19.441], [8.534, 1.054, 17.15], [0.074, 1.377, 23.819], [1.824, 2.526, 23.392], [10.35, 5.107, 20.151], [8.203, 8.657, 18.983], [1.676, 5.97, 19.493], [7.072, 5.19, 22.294], [0.158, 10.327, 20.16], [0.074, 5.19, 22.293], [7.198, 10.869, 20.068], [1.292, 5.242, 17.755], [0.068, 4.871, 14.664], [8.76, 3.791, 19.388], [1.826, 6.304, 22.002], [10.138, 5.27, 16.565], [3.569, 9.068, 23.764], [8.822, 3.778, 21.81], [6.881, 2.079, 16.966], [9.285, 6.98, 13.714], [3.466, 0.629, 15.268], [8.187, 8.957, 15.042], [1.885, 2.132, 19.145], [3.903, 8.25, 16.413], [9.032, 3.854, 17.409], [6.176, 3.709, 16.088], [2.833, 2.958, 14.306], [9.055, 0.718, 14.434], [5.446, 3.288, 13.724], [10.37, 7.334, 15.914], [1.803, 4.534, 13.939], [3.324, 8.15, 11.528], [1.073, 0.93, 14.733], [1.622, 9.08, 16.232], [4.436, 3.81, 11.635], [2.634, 10.615, 13.459], [2.73, 7.595, 18.839], [5.503, 9.658, 15.235]]}, "run_times": ["melt and quench of 2 cells with the learned potential PET-MAD, 64 runs (163 atoms): 2,132 to 4,833 s each on 4 vCPUs (AMD EPYC, Intel Xeon).", "r²SCAN relaxation, 127 runs (163 atoms): 269 to 2,180 s each on 16 vCPUs (AMD EPYC, Intel Xeon).", "HSE06 single point, 4 runs (163 atoms): 701 to 1,604 s each on 16 vCPUs (AMD EPYC, Intel Xeon)."]}